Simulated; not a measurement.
{"formula": "PbLa2Br2", "space_group": "P-3m1", "property": "refractive index and optical absorption", "method": {"name": "r²SCAN with spin–orbit coupling, by independent particles, with the shift that would give HSE06's gap without the coupling, and without excitons, local fields or phonons", "program": "dft", "known_error": "In our tests it missed 15 measured gaps of compounds of Tl, Pb or Bi by 0.4 eV on average, mostly too low, and eight refractive indices were 4% too high."}, "notes": ["Each transition is smeared by 0.1 eV, which limits how well an onset is placed.", "Local fields would lower the index and the absorption most for light polarised perpendicular to its layers. In our tests on four layered semiconductors, that index less the one within the layers was 0.2 to 0.6 too high, so a large birefringence may be half the real one, and a small one many times too small or of the wrong sign. r²SCAN misplaces the f levels of La, so the transitions from or to them are unreliable.", "In our tests on five halides of Tl or Pb, HSE06's gap with the coupling was 0.4 to 1.0 eV narrower than the measured one.", "The remaining notes are on the crystal's structure and ground state.", "The ground state's two gaps alone don't show whether spin–orbit coupling has inverted the bands.", "Without spin–orbit coupling, the gap in r²SCAN+rVV10 of a compound of Pb, Bi or Po can be far wider than the real one, as it is in PbTe and Bi₂Te₃.", "With spin–orbit coupling a gap in r²SCAN+rVV10 is usually too narrow, unless the bands are inverted, so it needn't be nearer the real one than the gap without."], "structure": {"cell": {"a": 4.614, "c": 9.538}, "sites": [["Pb", "1a", 0, 0, 0], ["La", "2d", "1/3", "2/3", 0.1918], ["Br", "2d", "1/3", "2/3", 0.64]], "relaxed_in": "r²SCAN+rVV10", "starting_structure": "a calculated one from the Open Quantum Materials Database"}, "values": {"refractive_index_at_long_wavelengths": 3.52, "electronic_permittivity": 12.4, "refractive_index_at_589_nm": 2.58, "refractive_index_at_589_nm_by_polarisation": {"across c": 2.23, "along c": 3.17}, "birefringence_at_long_wavelengths": 0.751, "birefringence_at_589_nm": 0.942, "abbe_number": null, "onset_of_direct_absorption_at_1_per_μm_eV": 0.69, "onset_above_band_gap_eV": 0.48, "onset_of_direct_absorption_at_10_per_μm_eV": 0.91, "direct_absorption_at_589_nm_per_μm": 25, "efficiency_of_an_ideal_solar_cell_0.5_μm_thick_by_direct_absorption_percent": 1.4}, "ground_state": {"method": "r²SCAN+rVV10", "program": "dft", "energy_above_hull_meV_per_atom": 11, "magnetic_order": "none"}, "notes_on_the_results": {"notes": ["Every transition is moved up by 0.13 eV, which without the coupling would make the least direct gap 0.82 eV, as in HSE06. The coupling narrows r²SCAN's least direct gap by 0.14 eV, to 0.55 eV, which the shift makes 0.69 eV. It narrows r²SCAN's band gap by 0.27 eV, and the same change turns the 0.48 eV in HSE06 into 0.21 eV.", "Some polarisation reaches 1 per μm at 0.69 eV, and at 0.80 eV all of them do, a spread of 0.12 eV. By axis, it is first reached at 0.69 eV across c and 0.80 eV along c.", "Up to 8 eV, the mean ε₂, smoothed by 0.1 eV, has peaks of 11 at 1.1 eV, 6.5 at 4.3 eV and 6.7 at 5.7 eV.", "Light of 589 nm lies above the direct gap, so the index there is the real part of a complex one, which we haven't tested and which can change fast with the wavelength. The mean index doesn't rise from 656 nm to 486, where it is 2.77 and 2.58, so it has no Abbe number.", "Sunlight (AM1.5G) offers 69.0 mA/cm² above the band gap of 0.21 eV, of which a film 500 nm thick on a mirror, with no reflection at its front, absorbs 60.8 by direct transitions. With only the radiative loss of a perfect absorber with that gap, a film's efficiency would be 1.4%.", "Without the coupling, by the same functional and shift, absorption would reach 1 per μm at 0.82 eV, which is 0.34 eV above its band gap of 0.48 eV; the spread between polarisations would be 0.41 eV; at 589 nm the absorption would be 25 per μm and the index 2.79; a film's efficiency would be 10.8%."]}, "run_times": {"this_property": ["r²SCAN single point (5 atoms, 75 k-points): 5 s on 4 vCPUs (Intel Xeon Platinum 8488C).", "r²SCAN single point (5 atoms, 243 k-points): 7 s on 4 vCPUs (AMD EPYC).", "r²SCAN single point with band energies, 2 runs (5 atoms, 196 k-points): 7 s (bands at 22 k-points) and 9 s (bands at 113 k-points) on 4 vCPUs (AMD EPYC).", "HSE06 single point with band energies (5 atoms, 108 k-points, bands at 3 k-points): 14 s on 16 vCPUs (AMD EPYC).", "r²SCAN+SOC single point with band energies (5 atoms, 108 k-points, with a search for the band edges over many further k-points): 5 s on 16 vCPUs (AMD EPYC).", "r²SCAN+SOC ground state and band symmetries (5 atoms, 144 k-points): 24 s on 16 vCPUs (AMD EPYC).", "r²SCAN+SOC single point with independent-particle optics (5 atoms, 196 k-points, 12,544-point k-mesh for the optics, 160 bands): 6.2 min on 16 vCPUs (AMD EPYC).", "r²SCAN single point with independent-particle optics (5 atoms, 196 k-points, 12,544-point k-mesh for the optics, 80 bands): 73 s on 16 vCPUs (AMD EPYC).", "r²SCAN single point with independent-particle optics (5 atoms, 243 k-points, 80 bands, k·p interpolation between the k-points): 23 s on 4 vCPUs (AMD EPYC).", "Together these used 2.2 vCPU-hours."]}}